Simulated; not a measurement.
{"formula": "Bi", "space_group": "R-3m", "property": "relaxed structure and ground state", "method": {"name": "r²SCANh", "program": "dft", "in_general": "The crystal is relaxed with density functional theory in a plane-wave PAW code, using r²SCANh, a hybrid of r²SCAN with a tenth of exact exchange, with spin. DFT starts from a learned potential's guess (PET-MAD or PET-OMat) where that lies near the starting structure, and from the starting structure too where the guess goes far. A few collinear magnetic orders are tried wherever a moment survives, and the relaxation keeps the starting symmetry unless such an order lowers it. All this is at 0 K, for perfectly ordered crystals, without zero-point energy, spin–orbit coupling, a Hubbard U or long-range dispersion forces. Here r²SCAN relaxes each crystal first and searches its magnetic orders. r²SCANh then relaxes it again on a coarser k-mesh, and its energy is corrected to the usual mesh by the change that r²SCAN shows between the two. That leaves an error of about 2 meV per atom in an insulator, and up to 20 in a metal. Where both functionals give a crystal no moments and a gap of over 0.15 eV, and r²SCAN shows that the coarser mesh displaces its structure, that is corrected in the same way."}, "notes": ["r²SCANh began from r²SCAN's result, and ran on a coarser k-mesh. Its energy is corrected to the usual mesh by the change that r²SCAN shows between the two, which in a metal leaves it uncertain by 5 to 20 meV per atom."], "caution": "Some of these results are doubtful; see the notes after them.", "structure": {"cell": {"a": 4.506, "c": 12.517}, "sites": [["Bi", "6c", 0, 0, 0.2306]], "relaxed_in": "r²SCANh", "starting_structure": "a measured one from the Crystallography Open Database", "before_relaxation": {"space_group": "R-3m", "cell": {"a": 4.546, "c": 11.862}, "sites": [["Bi", "6c", 0, 0, 0.2339]]}}, "values": {"volume_Å3_per_atom": 36.69, "density_g_per_cm3": 9.46, "formation_energy_eV_per_atom": 0.0, "magnetic_order": "none"}, "measured": ["Measured at 298 K: a = 4.546 Å and c = 11.862 Å (Schiferl and Barrett, Journal of Applied Crystallography, 1969; COD 9009658). The relaxed volume is 3.7% larger. In the measured cell, the relaxed fractional coordinates put every atom within 0.04 Å of its measured place."], "notes_on_the_results": {"notes": ["Relaxed Bi: space group R-3m, 2 atoms in the primitive cell, 36.69 Å³ per atom, 9.46 g/cm³", "Neighbours: Bi has 6 Bi (3 at 3.05 and 3 at 3.66 Å) [octahedron, uneven bonds, angles 76 to 95°].", "The strongest bonds, judged by their lengths, form layers, and the shortest contact between those is Bi–Bi at 3.66 Å.", "Formation energy: 0.000 eV per atom, from rhombohedral Bi (space group R-3m).", "Magnetism: no moments.", "r²SCAN had relaxed the crystal to 36.80 Å³ per atom.", "Band gap (r²SCANh): not settled. The run ends with no gap, but an unscreened hybrid keeps a slight overlap of bands that its start had, so a gap of a few tenths of an eV isn't ruled out."]}, "run_times": {"this_calculation": ["r²SCAN single point, 3 runs (2 atoms): from 3 s (9×9×9 k-mesh) to 9 s (15×15×15 k-mesh) on 4 vCPUs, summing to 17 s.", "r²SCAN relaxation (2 atoms, 11×11×11 k-mesh, 7 steps): 25 s on 4 vCPUs (AMD EPYC).", "r²SCAN relaxation (2 atoms, 15×15×15 k-mesh, 6 steps): 22 s on 16 vCPUs (Intel Xeon).", "r²SCANh relaxation (2 atoms, 9×9×9 k-mesh, 7 steps): 7.5 min on 16 vCPUs (Intel Xeon).", "Together these used 2.1 vCPU-hours."]}}